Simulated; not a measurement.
{"fragment": "SiF2I", "formula": "SiF2I", "face": "HfSi(210)", "about": "Part of a network of reactions for the thermal atomic layer deposition of HfSi on itself. The slab was cut from the crystal at rev-vdW-DF2's lattice (a = 6.878, b = 3.778, c = 5.234 Å), and is 6.0 Å thick, with its lowest 42% of atoms held and Si outermost. In rev-vdW-DF2 it had the lowest surface energy of 39 endings of 9 low-index faces that aren't polar, each in its smallest cell, at chemical potentials midway between those of the film's equilibria with its two neighbouring solids. In rev-vdW-DF2's tests of this slab with Cl, CO and an adatom, a finer k-mesh than the energies' moved an energy of adsorption by up to 0.004 eV (0.2%), a wider cell (where the site was the same) by 0.009 eV (0.5%), and more held layers by 0.07 eV (4.1%), where the percentages are of those energies' mean size.", "method": "Plane-wave PAW DFT. rev-vdW-DF2 made the structures and vibrations, from starts that learned potentials proposed, and r²SCAN+rVV10, optB88-vdW and RPBE are single points on those structures. optB88-vdW is close kin to rev-vdW-DF2, so their agreement shows little, and RPBE has no dispersion, so it binds large fragments too weakly. A star marks what is adsorbed. Each fragment is alone in its cell on a clean face, where a film that grows is crowded and rough. Energies are electronic, with no zero-point energy unless they say so. The slab is Hf24Si24, with its lowest 20 atoms held, in a cell of 1.07 nm² by 22.5 Å, with a dipole correction. Its k-mesh is 2×2 shifted for structures and 3×3 for energies, which are extrapolated from a Gaussian smearing of 0.2 eV. Each energy had a search for lower electronic states. rev-vdW-DF2's also tested for a magnet, and the other methods have spin only where it found one. Free molecules and solids were relaxed in rev-vdW-DF2 too, in cells and meshes of their own, and each method has one cutoff for them and the slab. Atoms count as bonded within 1.22 times the sum of their covalent radii plus 0.1 Å, and hollows of different stacking aren't told apart. Wavenumbers are with the slab held still, so by the reduced mass the stretch of a bond to one of its atoms is too low, by up to about half where that atom is much the lighter.", "search": "The learned potential PET-MAD relaxed 112 starts, which were made by docking it at random sites. It then tried 64 changes to the lowest. Another learned potential relaxed 144 more starts. DFT relaxed 4 of the proposed structures.", "known_errors": ["Against 9 binding energies of H, O and small molecules on Ru, Rh and Ir, derived from measurements, the mean absolute error was 0.33 eV (29% of the mean size) in rev-vdW-DF2, 0.49 (43%) in r²SCAN+rVV10, 0.33 (29%) in optB88-vdW and 0.29 (25%) in RPBE. In rev-vdW-DF2, all of them were too strong. RPBE's error is mostly that of NH₃ and two alkanes, which it binds too weakly or not at all. In rev-vdW-DF2, 7 differences between them of over 0.2 eV (0.61 on average) were 25% off, and 100% had the right sign. So rev-vdW-DF2 missed our pass mark (0.2 eV and 25%, with differences under 50% off and 85% right in sign). Trends between faces are barely tested. No measured case had a halogen, a precursor or a large ligand, or was on Mo or a compound.", "A random 75 early fragments were searched again, about three times as hard and from another seed. In rev-vdW-DF2 that found a state over 0.1 eV lower (3% of a mean formation energy) in 6 of them, by at most 0.8 eV. The larger ones among them had had about 50 to 65 starts on PET-MAD, where later ones have 112."], "first_starts_that_became_something_else_on_PET-MAD": {"SiF2* + I*": 27, "SiFI* + F*": 3, "2 F* + I* + Si*": 1, "SiI* + 2 F*": 1}, "formation_energy_eV": {"reaction": "2 HF(g) + SiH4(g) + HI(g) → SiF2I* + 3.5 H2(g)", "rev-vdW-DF2": -4.85, "r²SCAN+rVV10": -5.02, "optB88-vdW": -4.99, "RPBE": -3.63, "range": "1.39 eV, 30% of their mean size (0.17 eV without RPBE)", "signs": "agree"}, "in_rev-vdW-DF2": {"bonded": "F to 1 Hf; Si to 2 Hf; I to 1 Hf", "bonds_to_the_slab_Å": {"F1–Hf(s)": [2.31], "Si2–Hf(s)": [2.63, 3.24], "I4–Hf(s)": [2.98]}, "own_bonds_Å": {"F1–Si2": 1.75, "Si2–F3": 1.61, "Si2–I4": 2.74}, "bader_charge_e": -0.77, "bader_charges_e": {"F1": -0.87, "Si2": 1.42, "F3": -0.86, "I4": -0.47}, "work_function_eV": {"clean": 4.4, "with_it": 4.9}, "d_band_centre_of_the_bonded_atoms_when_clean_eV": 1.4, "largest_move_of_a_slab_atom_Å": 0.17, "wavenumbers_cm-1": "36 50 90 94 134 144 178 213 267 349 527 817", "poses_and_their_eV_above_it_on_the_structures_mesh": [["F to 1 Hf; Si to 2 Hf; I to 1 Hf", 0.0], ["F to 1 Hf; Si to 2 Hf; I to 1 Hf", 0.3], ["Si to 1 Hf; I to 1 Hf", 0.33]], "structure_Å": "F1 0.00 0.00 1.84; Si2 1.60 -0.67 1.66; F3 2.20 -0.08 3.04; I4 1.06 -3.20 2.55; Hf(s) -0.61 0.70 -0.28; Hf(s) 2.40 -0.66 -0.85; Hf(s) 1.73 -3.90 -0.27"}, "run_times": ["a search for a fragment's poses with the learned potential PET-MAD (52 atoms): 321 s on 16 vCPUs (Intel Xeon).", "relaxations with a learned potential, and not DFT (52 atoms): 15 s on one shared H100.", "rev-vdW-DF2 relaxation of a slab, 5 runs (48 to 52 atoms): 66 to 140 s each on 16 vCPUs (AMD EPYC, Intel Xeon).", "rev-vdW-DF2 single point on a slab, with a search for lower electronic states, 3 runs (48 to 52 atoms): 25 to 415 s each on 16 vCPUs (Intel Xeon).", "r²SCAN+rVV10 single point on a slab, with a search for lower electronic states, 2 runs (48 to 52 atoms): 90 to 239 s each on 16 vCPUs (AMD EPYC, Intel Xeon).", "optB88-vdW single point on a slab, with a search for lower electronic states, 2 runs (48 to 52 atoms): 50 to 66 s each on 16 vCPUs (AMD EPYC, Intel Xeon).", "RPBE single point on a slab, with a search for lower electronic states, 2 runs (48 to 52 atoms): 24 to 30 s each on 16 vCPUs (AMD EPYC).", "rev-vdW-DF2 force constants of an adsorbate by finite differences in the DFT code (52 atoms): 232 s on 16 vCPUs (Intel Xeon)."]}